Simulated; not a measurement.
{"formula": "Sr2Cu7Al12", "space_group": "P-3", "property": "optical response and colour of a metal", "method": {"name": "r²SCAN", "program": "dft", "known_error": "In our tests on 21 metals, its reflectance near 633 nm missed the measured one by 4 percentage points in the median, but by 19 to 28 in copper, TiN and AuAl₂, and in an earlier test by 38 in VN."}, "notes": ["The spectrum is that of independent particles, without local fields or spin–orbit coupling. The free electrons' damping isn't calculated, but taken as 0.1 eV. The transitions between bands are smeared by 0.1 eV, and their lifetimes, which would smooth peaks and dips, are left out.", "A reflectance is a flat surface's at normal incidence, and the colour is that of its mirror reflection in daylight. They and ε are means over polarisations. The film is free-standing and has that mean ε, and the sunlight is AM1.5G. The sphere is far smaller than the wavelength, and a value for a range is a mean over photon energy.", "r²SCAN puts the filled d bands of Cu too high, so any transitions from them begin too low, in a true metal by some tenths of an eV.", "The lowest plasmon is taken as the first energy at which ε₁ rises through zero with an ε₂ under 2, or under 5 if that zero is sharp. The strongest peak of energy loss can lie far higher. Over 8 eV ε₁ often grazes zero, so the plasmon can be many eV wide, and another zero could have counted. Its energy hasn't been tested against measurement."], "structure": {"cell": {"a": 10.09, "c": 3.992}, "sites": [["Sr", "2d", "1/3", "2/3", 0.244], ["Cu", "1a", 0, 0, 0], ["Cu", "6g", 0.1124, 0.4028, 0.7438], ["Al", "6g", 0.0497, 0.6191, 0.7487], ["Al", "6g", 0.1182, 0.8538, 0.2418]], "relaxed_in": "r²SCAN", "starting_structure": "a calculated one from the Alexandria database"}, "values": {"unscreened_plasma_energy_of_free_electrons_eV": 4.53, "least_unscreened_plasma_energy_over_polarisations_eV": 3.99, "polarisation_of_plasmon_and_onset": "along c", "lowest_plasmon_eV": 14.1, "interband_onset_eV": null, "reflectance_percent": {"450 nm": 64, "550 nm": 66, "633 nm": 65, "650 nm": 65}, "permittivity_at_633_nm": {"ε1": -9.8, "ε2": 28}, "interband_ε2": {"0.5 eV": 113, "0.75 eV": 66, "1 eV": 48, "1.25 eV": 37, "1.5 eV": 29, "2 eV": 27, "3 eV": 15, "5 eV": 4.3}, "plasmonic_quality_−ε1/ε2_at_633_nm": 0.35, "colour_CIELAB": {"L*": 85, "a*": 0, "b*": 1, "C*": 1}, "sunlight_absorbed_by_an_opaque_piece_percent": 31, "daylight_through_a_10_nm_film_percent": 18, "width_of_hyperbolic_range_eV": 0.0, "absorption_of_a_small_sphere_in_water_um2_per_um3": {"400 to 700 nm": 12, "700 to 1350 nm": 3.9}, "mean_interband_ε2_from_800_to_2500_nm": 54}, "ground_state": {"method": "r²SCAN", "program": "dft", "energy_above_hull_meV_per_atom": 88, "magnetic_order": "none"}, "notes_on_the_results": {"notes": ["The free electrons' plasma energy is 4.53 eV (4.0 across c and 5.5 along c). The plasmon is given for light polarised along c, where the crystal conducts best. With the transitions between bands, the lowest plasmon lies at 14.10 eV, where that polarisation's ε₁ rises through zero and ε₂, with the free electrons' part, is 0.47.", "For light polarised along c, the ε₂ of the transitions between bands is already over 1 at 0.3 eV, the lowest energy that is looked at, so no onset is given. A clear window, in which it stays under 1 just above the plasmon, is looked for only where the plasmon lies under 5 eV.", "At 633 nm, depending on the polarisation, it reflects 68% across c and 60% along c, a contrast of 7 points by the unrounded values.", "The absorption of a small sphere of it in water has no strong, clear peak between 0.5 and 5 eV, but rises to 105 μm² per μm³ by 5 eV. The sphere's plasmon needs ε₁ near −3.5 and a small ε₂."]}, "run_times": {"this_property": ["r²SCAN single point with independent-particle optics (21 atoms, 192 k-points, 213 bands, k·p interpolation between the k-points): 81 s on 16 vCPUs (AMD EPYC)."]}}